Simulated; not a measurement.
{"formula": "Ba2LuIrO6", "space_group": "Fm-3m", "property": "magnetic ordering temperature, exchange couplings and magnons", "method": {"name": "r²SCAN linear response, with a classical Monte Carlo", "program": "The DFT code and UppASD 6.0.2"}, "notes": ["These values belong to the calculated collinear order, which may well not be the real one, and another order would have others.", "The spins are turned slightly, with all the electrons free to relax, and the energy is mapped on E = −Σ J e·e over pairs of unit vectors, so a positive J favours parallel spins.", "The Curie–Weiss temperature is much rougher than an ordering temperature, and can have the wrong sign where couplings compete.", "A coupling's neighbours are the number of such pairs that an atom of its first site has, on average.", "The values leave out spin–orbit coupling.", "The remaining notes are on the crystal's structure and ground state.", "Without a U, r²SCAN can turn an insulating oxide or halide with moments into a metal.", "The magnetic orders were compared without spin–orbit coupling, which is strong on Ir, and can change which is lowest.", "r²SCAN can give a metal moments that are too large, or that the real one lacks, and can choose the wrong order."], "caution": "Some of these results are doubtful; see the notes after them.", "values": {"curie_temperature_K": 259, "mean_field_temperature_K": 337, "curie_weiss_temperature_K": 337, "model_keeps_the_order": true, "magnon_bandwidth_meV": 122, "spin_wave_stiffness_meV_Å2": 419, "exchange_stiffness_pJ_per_m": 2.4, "mean_spins_with_what_they_induce_μB": {"Ir": 2.0}, "chief_couplings": [{"pair": "Ir–Ir", "distance_Å": 5.86, "neighbours": 12, "J_meV": 7.99}, {"pair": "Ir–Ir", "distance_Å": 8.28, "neighbours": 6, "J_meV": -0.68}, {"pair": "Ir–Ir", "distance_Å": 10.15, "neighbours": 24, "J_meV": -0.2}]}, "structure": {"cell": {"a": 8.285}, "sites": [["Ba", "8c", 0.25, 0.25, 0.25], ["Lu", "4a", 0, 0, 0], ["Ir", "4b", 0.5, 0.5, 0.5], ["O", "24e", 0.2623, 0, 0]], "relaxed_in": "r²SCAN", "starting_structure": "a calculated one from the Open Quantum Materials Database"}, "ground_state": {"method": "r²SCAN", "program": "dft", "energy_above_hull_meV_per_atom": 0, "magnetic_order": "ferromagnetic"}, "notes_on_the_results": {"notes": ["An oxide or a halide without a gap is often a false metal, whose couplings can be far from the real crystal's.", "In this calculation it is a metal. The moment on O (0.14 μB) counts as induced, and not as a spin. Induced moments are by Hirshfeld's partitioning.", "All of one atom's couplings add up to: Ir +87.1 meV. The model fades them out between 12 and 24 Å, and each sum is of the faded ones, though the chief couplings are given whole.", "In the model this order is stable against every small turn, so no spiral, canting or other order lies lower.", "The magnons are from linear spin-wave theory without anisotropy. The higher magnons would be broadened by the electrons' spin flips.", "The response is on a k-mesh of 729 points, with a smearing of 0.1 eV.", "A metal's distant couplings converge slowly. In our test on 142 metals of up to 16 atoms, by the force theorem, a k-mesh 1.5 times as fine, with the couplings faded out by 36 Å, changed the mean-field temperature by a median 1%. It changed those stiffnesses and magnon speeds that we would give as values by a median 3%, and one in ten by over 14%, and it reversed the order's stability against small turns in 9 of the metals.", "The remaining notes are on the crystal's structure and ground state.", "The Ir ions lie on a symmetry axis and, by a rough count from the net moment, may have their d level partly filled. Uniform strains that split it led to no clearly lower state, but no run started from a Jahn–Teller distortion that alternates from ion to ion. So r²SCAN could have missed a gap that needs such a distortion, or an order of the orbitals or charges.", "By the formula's charges, its Ir has four 5d electrons, and in an octahedron spin–orbit coupling usually leaves such an ion with no moment (J = 0). So the real crystal may well have no moments on Ir, and no order of them. In our tests K₂OsBr₆ and Ba₂YIrO₆ kept their moments even with the coupling, though both are really non-magnetic (Warzanowski et al., doi:10.1103/PhysRevB.108.125120, 2023; and Hammerath et al., arXiv:1707.06027, 2017)."]}, "run_times": {"this_property": ["r²SCAN single point with exchange couplings (10 atoms, 9×9×9 k-mesh, spin-polarised): 8.0 min on 4 vCPUs (Intel Xeon).", "UppASD, classical Heisenberg Monte Carlo temperature scan with the model's ground state and spin waves (1 spin and 190 couplings per cell, supercells of some thousands of spins): 2.3 min on 2 vCPUs (Intel Xeon).", "Together these used 36 vCPU-minutes."]}}